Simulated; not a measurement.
{"formula": "LaHfIr2Al", "space_group": "I-4m2", "property": "orbital make-up of the electronic states", "method": {"name": "r²SCAN, with Löwdin's projections of the states", "program": "our DFT code", "known_error": "In our tests on 61 crystals, our DFT code and VASP agreed within 0.05 eV on a centre and 1 point on a share nine times in ten, but another choice of orbitals often changes a share by 10 to 60% of itself, and typically moves a centre by 0.1 eV, or by 0.3 for an early metal's d and 0.7 for a metal's p."}, "notes": ["Our DFT code projects the states on free atoms' orbitals, made orthogonal by Löwdin's method, and our own script averages over energy, so counts and shares are approximate.", "A shell's centre is the mean energy of the middle 80% of its filled states, over all its element's atoms, and its marks are the means around their 10% and 90% points. Its count includes its share of the bonds, so a formally empty shell has one too.", "Energies are from the Fermi level, and states are counted down to −12 eV, or −17 for La 5d, Hf 5d and Al 3p. A shell may have gaps between its marks, so its centre is a mean and needn't be a level. Weight in a distant band can pull a mark far out, and the centre too.", "Densities of states are of both spins, and are converged to about 5%, except beside narrow peaks and in dips. Those at the Fermi level are averaged over about 0.1 eV, so beside a steep edge they take in its tail.", "The rest of the states lies in shells that aren't named, such as most elements' outer s, or in no orbital, as between the atoms. Most metals' empty p shells aren't projected on, so their neighbours' counts and shares take in part of that weight.", "The d shell of La is wide enough to take in part of the neighbours' states, so its weight in the filled states and at the Fermi level can be too high.", "The f shell of La is empty in the free atom, so its count is mixed in from other states, and its weight in the filled states and at the Fermi level depends much on the projection.", "These states are calculated without spin–orbit coupling, which would split Hf 5d and Ir 5d."], "values": {"filled_shells": {"La 5d": {"electrons_per_atom": 2.1, "centre_eV": -2.79, "lower_mark_eV": -5.4, "upper_mark_eV": -0.3}, "La 4f": {"electrons_per_atom": 0.2, "centre_eV": -2.23, "lower_mark_eV": -4.1, "upper_mark_eV": -0.2}, "Hf 5d": {"electrons_per_atom": 2.9, "centre_eV": -2.94, "lower_mark_eV": -5.2, "upper_mark_eV": -0.5}, "Ir 5d": {"electrons_per_atom": 8.0, "centre_eV": -3.07, "lower_mark_eV": -4.4, "upper_mark_eV": -1.8}, "Al 3p": {"electrons_per_atom": 2.1, "centre_eV": -3.43, "lower_mark_eV": -5.6, "upper_mark_eV": -0.6}}, "states_at_the_fermi_level_per_eV_per_atom": 0.65, "mean_states_per_eV_per_atom_in_ranges_from_the_fermi_level": {"−1.5 to 0 eV": 0.47, "−0.3 to 0 eV": 0.55, "0 to 0.3 eV": 0.86, "0 to 1.5 eV": 0.69}, "shares_at_the_fermi_level_percent": {"La 5d": 23, "Ir 5d": 22, "Hf 5d": 20, "Al 3p": 17, "La 4f": 3, "the rest": 16}, "states_at_the_fermi_level_per_eV_per_atom_of_its_element": {"La 5d": 0.73, "La 4f": 0.091, "Hf 5d": 0.64, "Ir 5d": 0.35, "Al 3p": 0.56}}, "structure": {"cell": {"a": 4.192, "c": 11.733}, "sites": [["La", "2a", 0, 0, 0], ["Hf", "2c", 0, 0.5, 0.25], ["Ir", "4e", 0, 0, 0.3855], ["Al", "2d", 0, 0.5, 0.75]], "relaxed_in": "r²SCAN", "starting_structure": "a calculated one from the Alexandria database"}, "ground_state": {"method": "r²SCAN", "program": "our DFT code", "energy_above_hull_meV_per_atom": 10, "magnetic_order": "none"}, "notes_on_the_results": {"notes": ["Within 1.5 eV of the Fermi level the density of states, per eV and atom and averaged over about 0.1 eV, is highest (1.03) at +0.25 eV. It stays above half of that from −0.18 to +0.97 eV. Within 1.5 eV of the Fermi level it is lowest (0.37) at the lower end of that range."]}, "run_times": {"this_property": ["Our DFT code, r²SCAN single point with density of states (5 atoms, 9×9×9 k-mesh, 17×17×17 k-mesh for the density of states): 21 s on 16 vCPUs (AMD EPYC)."]}}